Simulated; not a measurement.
{"formula": "RbFeHfTe3", "space_group": "P-1", "property": "magnetic ground state among collinear orders", "method": {"name": "r²SCAN+rVV10", "program": "dft", "known_error": "On insulators without a U in our tests, it told rightly whether a magnet has a net moment or is an antiferromagnet in 124 of 135, missed measured ordered moments by 0.4 μB on average, and gave an order to 9 of 22 that really have none. Its competing phases and elements may have used any of our builds. Put on one zero, their energies agreed within 0.13 meV per atom in nine of ten, but about one magnetic run in fifty ended in another state."}, "notes": ["The moments are spins alone, and a site's is that within a sphere whose radius is about 0.4 of its atom's shortest bond.", "A label such as Fe1 counts that element's sites, in the structure's order.", "The values with spin–orbit coupling rest on a further run, with no atom moved and the spins started along c. All the others leave it out.", "r²SCAN's large moments can open a gap in a chalcogenide or pnictide of Fe, Co or Ni that is really a metal, as FeSe is, though a real gap may also be over twice as wide.", "r²SCAN puts the magnetic metals Cr, Fe and Co too low in energy beside many of their compounds, so this crystal's energy above the hull may be too high."], "caution": "Some of these results are doubtful; see the notes after them.", "values": {"magnetic_order": "antiferromagnetic", "kind_of_order_is_decided_in_this_method": true, "net_moment_μB_per_formula_unit": 0.0, "site_moments_μB": {"Fe1": [2.9, -2.9], "Fe2": [2.99, -2.99], "Hf2": [0.18, -0.18], "Hf1": [0.13, -0.13], "Te6": [0.04, -0.04]}, "with_spin_orbit": {"sizes_of_spin_moments_μB": {"Fe": 2.94, "Hf": 0.15}}, "without_it_on_the_same_k_points": {"sizes_of_spin_moments_μB": {"Fe": 2.95, "Hf": 0.15}}, "list_of_orders_from_another_structure_or_filling": [{"order": "spins opposed in half of the Fe–Fe pairs at 2.92 Å and half at 9.05 Å", "energy_meV_per_magnetic_atom": -64}, {"order": "spins opposed in all of the Fe–Fe pairs at 2.92 Å and none at 9.05 Å", "energy_meV_per_magnetic_atom": -49}, {"order": "spins opposed in all of the Fe–Fe pairs at 2.92 Å and all at 9.05 Å", "energy_meV_per_magnetic_atom": -48}, {"order": "the ground state's order (spins opposed in 1/4 of the Fe–Fe pairs at 2.92 Å and 3/4 at 9.05 Å)", "energy_meV_per_magnetic_atom": -40}, {"order": "parallel spins", "energy_meV_per_magnetic_atom": 0}]}, "structure": {"cell": {"a": 8.17, "b": 10.397, "c": 10.471, "alpha": 67.34, "beta": 89.43, "gamma": 67.19}, "sites": [["Rb", "2i", 0.2388, 0.2599, 0.2602], ["Rb", "2i", 0.2599, 0.7309, 0.7512], ["Fe", "2i", 0.1959, 0.4, 0.6139], ["Fe", "2i", 0.361, 0.5727, 0.4114], ["Hf", "2i", 0.0486, 0.1879, 0.8392], ["Hf", "2i", 0.4777, 0.7946, 0.1764], ["Te", "2i", 0.0211, 0.7069, 0.4602], ["Te", "2i", 0.1089, 0.0269, 0.1463], ["Te", "2i", 0.1808, 0.3934, 0.8672], ["Te", "2i", 0.3131, 0.6074, 0.1459], ["Te", "2i", 0.3986, 0.9628, 0.8621], ["Te", "2i", 0.4968, 0.2624, 0.5351]], "relaxed_in": "r²SCAN+rVV10", "starting_structure": "a calculated one from the Alexandria database"}, "ground_state": {"method": "r²SCAN+rVV10", "program": "dft", "energy_above_hull_meV_per_atom": 27}, "notes_on_the_results": {"notes": ["By their coarse meshes of k-points, the list's energies can be several meV off.", "The runs in the list of orders had another structure, spin state or filling of the orbitals than the ground state, so their energies don't measure the coupling of its spins.", "The crystal's relaxation began in space group P2_1/m with 12 atoms in the primitive cell, and didn't keep that symmetry.", "Spins are parallel out to 2.90 Å, and opposed in all of the Fe1–Fe1 pairs at 3.38 Å and in none of the Fe1–Fe2 pairs at 3.74 Å. The spins form (101) layers 2.3 to 3.2 Å apart, two up and two down.", "This is the lowest state found from 17 collinear starts. The list's distances and energies, per Fe, are from rougher runs with fewer k-points, on one structure from earlier in the search, far from the final one. With the two compared states relaxed and with the full k-points, this state lies 39 meV per Fe below parallel spins. The order that is lowest in the list ends 39 meV per Fe above this one. The list leaves out further states, from +1.9 up. In the list, the states at −48 and 0 are metals.", "Parallel spins gain 106 meV per Fe by a distortion that changes the crystal's symmetry, to which an opposed order led, and the comparison allows for that.", "The ground state's band edges weren't searched for again with spin–orbit coupling, so its gap with that may be too wide."]}}